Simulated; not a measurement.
{"formula": "NaLi2TlF6", "space_group": "R3", "property": "spin–orbit splittings at the band edges", "method": {"name": "r²SCAN with spin–orbit coupling", "program": "dft", "known_error": "In our tests on 11 semiconductors with no atom heavier than tellurium, r²SCAN's split-off energies were typically 5% under the measured ones (in Carrier and Wei, arXiv:cond-mat/0403409), while its gaps are usually too narrow, and its spin splittings have had only one test against measurement (Sakano et al., arXiv:1205.3005)."}, "notes": ["The bands, and so the gap, were made self-consistent with spin–orbit coupling, with no atom moved.", "Coordinates of k are in the reciprocal axes of the conventional cell.", "The remaining notes are on the crystal's structure and ground state.", "The gap of a halide in r²SCAN is typically 25 to 35% too narrow, by our tests."], "structure": {"cell": {"a": 5.356, "c": 14.129}, "sites": [["Na", "3a", 0, 0, 0], ["Li", "3a", 0, 0, 0.2195], ["Li", "3a", 0, 0, 0.7149], ["Tl", "3a", 0, 0, 0.5049], ["F", "9b", 0.0436, 0.3407, 0.7824], ["F", "9b", 0.0661, 0.7196, 0.2803]], "relaxed_in": "r²SCAN", "starting_structure": "a calculated one from the Alexandria database"}, "values": {"r²SCAN_gap_without_the_coupling_eV": 3.78, "r²SCAN_gap_with_the_coupling_eV": 3.76, "valence_top_at": "near k = (0, 0, 0.5)", "conduction_bottom_at": "Γ", "valence_spin_splitting_meV": 17, "conduction_spin_splitting_meV": 0, "conduction_spin_splitting_coefficient_α_eV_Å": "under 0.05"}, "ground_state": {"method": "r²SCAN", "program": "dft", "energy_above_hull_meV_per_atom": 29, "magnetic_order": "none"}, "notes_on_the_results": {"notes": ["Without the coupling, neither edge is a threefold level that lies clear of the other bands, so no split-off energy is given.", "Spins at the valence edge: the band's two branches lie 17 meV apart, with their spins along [0 0 1]. The edge is a valley away from the k-points at which time reversal makes them meet, so it has no linear coefficient. Of such points the band comes nearest to the edge at Γ, 42 meV lower, near which its branches part by 2αk, with α of 0.31 eV Å along [0 0 1] and next to nothing across it.", "Spins at the conduction edge: the band's two branches lie within 1 meV of each other. Near Γ they have no splitting that is linear in k, or one with a coefficient under 0.05 eV Å. The fit gives about 0.045, which is too small to be resolved here."]}, "run_times": {"this_property": ["r²SCAN+SOC single point with band energies (10 atoms, 98 k-points, with a search for the band edges over many further k-points): 16 s on 16 vCPUs (Intel Xeon)."]}}